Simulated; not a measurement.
{"formula": "La3Sc2Se7", "space_group": "C2/m", "property": "orbital make-up of the electronic states", "method": {"name": "r²SCAN+rVV10, with Löwdin's projections of the states", "program": "our DFT code", "known_error": "In our tests on 61 crystals, our DFT code and VASP agreed within 0.05 eV on a centre and 1 point on a share nine times in ten, but another choice of orbitals often changes a share by 10 to 60% of itself, and typically moves a centre by 0.1 eV, or by 0.3 for an early metal's d and 0.7 for a metal's p."}, "notes": ["Our DFT code projects the states on free atoms' orbitals, made orthogonal by Löwdin's method, and our own script averages over energy, so counts and shares are approximate.", "A shell's centre is the mean energy of the middle 80% of its filled states, over all its element's atoms, and its marks are the means around their 10% and 90% points. Its count includes its share of the bonds, so a formally empty shell has one too.", "Energies are from the Fermi level, and states are counted down to −12 eV, or −17 for La 5d, Sc 3d and Se 4p. A shell may have gaps between its marks, so its centre is a mean and needn't be a level. Weight in a distant band can pull a mark far out, and the centre too.", "Densities of states are of both spins, and are converged to about 5%, except beside narrow peaks and in dips. Those at the Fermi level are averaged over about 0.1 eV, so beside a steep edge they take in its tail.", "The rest of the states lies in shells that aren't named, such as most elements' outer s, or in no orbital, as between the atoms. Most metals' empty p shells aren't projected on, so their neighbours' counts and shares take in part of that weight.", "The d shells of La and Sc are wide enough to take in part of the neighbours' states, so their weight in the filled states and at the Fermi level can be too high.", "The f shell of La is empty in the free atom, so its count is mixed in from other states, and its weight in the filled states and at the Fermi level depends much on the projection.", "These states are calculated without spin–orbit coupling, which would split Se 4p."], "structure": {"cell": {"a": 13.148, "b": 4.06, "c": 12.274, "beta": 106.1}, "sites": [["La", "2a", 0, 0, 0], ["La", "4i", 0.3084, 0, 0.216], ["Sc", "4i", 0.1122, 0, 0.4344], ["Se", "2d", 0, 0.5, 0.5], ["Se", "4i", 0.0222, 0, 0.7687], ["Se", "4i", 0.2687, 0, 0.6307], ["Se", "4i", 0.332, 0, 0.9407]], "relaxed_in": "r²SCAN+rVV10", "starting_structure": "a calculated one, made by putting other elements into a structure from the Materials Project or the Crystallography Open Database and relaxing it with the learned potential PET-OMat"}, "values": {"filled_shells": {"La 5d": {"electrons_per_atom": 1.8, "centre_eV": null, "lower_mark_eV": null, "upper_mark_eV": -2.1}, "La 4f": {"electrons_per_atom": 0.2, "centre_eV": -2.98, "lower_mark_eV": -4.3, "upper_mark_eV": -1.4}, "Sc 3d": {"electrons_per_atom": 1.7, "centre_eV": null, "lower_mark_eV": null, "upper_mark_eV": -0.7}, "Se 4p": {"electrons_per_atom": 4.6, "centre_eV": -3.84, "lower_mark_eV": -5.3, "upper_mark_eV": -2.5}}, "states_at_the_fermi_level_per_eV_per_atom": 0.14, "mean_states_per_eV_per_atom_in_ranges_from_the_fermi_level": {"−1.5 to 0 eV": 0.056, "−0.3 to 0 eV": 0.14, "0 to 0.3 eV": 0.2, "0 to 1.5 eV": 1.51}, "shares_at_the_fermi_level_percent": {"Sc 3d": 41, "La 5d": 39, "La 4f": 8, "Se 4p": 7, "the rest": 4}, "states_at_the_fermi_level_per_eV_per_atom_of_its_element": {"La 5d": 0.23, "La 4f": 0.045, "Sc 3d": 0.36, "Se 4p": 0.018}}, "ground_state": {"method": "r²SCAN+rVV10", "program": "our DFT code", "energy_above_hull_meV_per_atom": 37, "magnetic_order": "none"}, "notes_on_the_results": {"notes": ["Part of La 5d lies far down, among the s bands, which pull its lower mark down to −11.8 eV, and can pull its centre too, which comes out at −4.47 eV, so neither is given as a value.", "Part of Sc 3d lies far down, among the s bands, which pull its lower mark down to −9.0 eV, and can pull its centre too, which comes out at −3.83 eV, so neither is given as a value.", "Within 1.5 eV of the Fermi level the density of states, per eV and atom and averaged over about 0.1 eV, is highest (6.62) at the upper end of that range. Unaveraged, it is under 0.002, as in a gap or a very light band, from about −1.63 to −0.93 eV."]}, "run_times": {"this_property": ["Our DFT code, r²SCAN+rVV10 single point with density of states (12 atoms, 243 k-points, 1,734-point k-mesh for the density of states): 84 s on 16 vCPUs (AMD EPYC)."]}}